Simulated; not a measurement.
{"title": "SiH₃Cl(g) → SiH₂Cl* + H*, at two neighbouring rebonded atoms at a step's foot (bare Si and bare Si) on otherwise H-covered Si(001)-2×1 with rebonded SB steps", "sort": "dissociative adsorption", "process": "epitaxy on Si from the vapour, or its doping, pretreatment or contamination", "equation": "SiH₃Cl(g) → SiH₂Cl* + H*", "surface": "H-covered Si(001)-2×1 with rebonded SB steps: a strip of the top layer, three dimers long, that repeats every eight surface spacings. The steps cross its dimer rows, and the lower terrace's first atoms are bonded to their edges. Each dangling bond bears H, except at the reacting site. The site is two neighbouring rebonded atoms at a step's foot (Si and Si), which are bare. What it costs to uncover a site isn't counted. In the equation, * marks a group on the surface.", "molecules": ["chlorosilane"], "series": [{"series": "dissociative adsorption, as the face changes (reaction: SiH₃Cl(g) → SiH₂Cl* + H*; crystal: Si; cover of the other sites: H)", "what_changes": "the face", "here": "(001)-2×1 with rebonded SB steps, at two neighbouring rebonded atoms at a step's foot (bare Si and bare Si)"}, {"series": "dissociative adsorption, as the reaction changes (crystal: Si; face: (001)-2×1 with rebonded SB steps; cover of the other sites: H; at two neighbouring rebonded atoms at a step's foot (bare Si and bare Si))", "what_changes": "the reaction", "here": "SiH₃Cl(g) → SiH₂Cl* + H*"}, {"series": "dissociative adsorption, as the cover of the other sites changes (reaction: SiH₃Cl(g) → SiH₂Cl* + H*; crystal: Si; face: (001)-2×1 with rebonded SB steps; at two neighbouring rebonded atoms at a step's foot (bare Si and bare Si))", "what_changes": "the cover of the other sites", "here": "H"}, {"series": "dissociative adsorption, as the site changes (reaction: SiH₃Cl(g) → SiH₂Cl* + H*; crystal: Si; face: (001)-2×1 with rebonded SB steps; cover of the other sites: H)", "what_changes": "the site", "here": "at two neighbouring rebonded atoms at a step's foot (bare Si and bare Si)"}], "method": {"slab": "The slab has 7 atomic layers, and was built at the bulk's r²SCAN+rVV10 lattice constants. Its lowest two layers are held, as is the underside's ending of H. The top's reconstruction and cover were chosen, and weren't tested against others. For this record DFT relaxed all but the 128 held atoms of the slab's 294 (Si₂₀₄H₉₀), in a periodic cell of 15.37 by 30.75 Å at 90° (4.73 nm²) that is 25 Å high.", "dft": "Plane-wave PAW DFT in our DFT code, with a cutoff of 510 eV (around which the plane waves fade out), the single k-point (0.25, 0.25), Gaussian smearing of 0.02 eV and a dipole correction. Each gas is one molecule in a box, at the same cutoff. Structures were converged on r²SCAN+rVV10's own forces, to 0.03 eV/Å unless a doubt says otherwise, by our optimiser, in which a learned potential only chooses the next point. Each energy is then a single point with a search for lower electronic states, magnetic ones included. The values in HSE06-D3(BJ), rev-vdW-DF2 and RPBE are such single points on r²SCAN+rVV10's structures, and not those methods' own minima or saddles. RPBE has no dispersion term, so can put a state that dispersion binds, as it does a large adsorbed molecule, far too high. The values on a finer k-mesh are single points on the same structures.", "search": "Paths were searched with the potential PET-MAD (PET-MAD-S 1.6, learned from r²SCAN without spin), with D3(BJ) added. From 2 choices of reacting atoms it relaxed 103 poses with the bonds half made, tried to climb from 9 of them to saddles, and drove the bonds from 10 other starts, and found 10 paths, repeats included. 4 of the lowest paths were then tried in DFT. The record gives one that runs downhill from the gas if there is one, and otherwise the lowest, preferring those without side reactions. Each saddle has a negative curvature in DFT, and was followed down on both sides. A lower path, or another reaction altogether, may exist. Any barrier between the gas and the path's start wasn't searched for in DFT.", "zero_point_terms": "They are harmonic, from the vibrations of 12 atoms at and around the reacting bonds, with all the others held. Each is for r²SCAN+rVV10's own states, and needn't suit a method whose value is between others."}, "known_errors": ["This sort of step missed our check against measurements. Against 3 measured activation energies of hydrides' and HCl's sticking on Si(001) and Ge(001), with zero-point terms added and the lowest of our mechanisms for each, r²SCAN+rVV10 was off by 0.33 eV on average (98% of their mean size), and too low in each. On the same structures the error was 0.26 eV (77%) in HSE06-D3(BJ), 0.21 eV (62%) in rev-vdW-DF2, 0.19 eV (57%) in RPBE. An apparent activation energy of sticking is only a rough measure of the saddle's energy from the gas.", "In 94 random steps of this kind, a second search with two to four times the tries found a path more than 0.1 eV lower, or one with no barrier, in 6, where barriers averaged 1.0 eV. Six slower ones hadn't ended, and neither search can find a mechanism that wasn't among its routes.", "On our structures, mostly of non-metals, VASP's single points repeated 133 of r²SCAN+rVV10's barriers to 0.008 eV on average (1% of their mean size), and 159 reaction energies to 0.012 eV (1%). A finer k-mesh moved such values by under 0.01 eV on average (under 1%), and by 0.17 eV at most.", "Energies are electronic ones, extrapolated to no smearing, with no zero-point, thermal or entropy terms and no spin–orbit coupling. They hold for this slab and coverage, and the slab's size wasn't varied for this case."], "doubts": ["Some of these results are doubtful; see the notes after them."], "reacting_bonds": {"site_and_mechanism": "SiH₂Cl goes to a surface Si atom and H to the other", "bonds_to_form": ["Si295–Si23", "H297–Si24"], "bonds_to_break": ["Si295–H297"]}, "outcome": "One saddle was found on the path.", "values": [{"quantity": "barrier", "definition": "The energy of the saddle less that of the path's start.", "eV": {"r²SCAN+rVV10": 0.05, "HSE06-D3(BJ)": 0.02, "rev-vdW-DF2": -0.08, "RPBE": -0.06, "r²SCAN+rVV10 on a finer k-mesh": null}, "agreement": "The slab's 3 methods with dispersion disagree on the sign, and span 0.13 eV. RPBE, without dispersion, has the opposite sign to r²SCAN+rVV10.", "zero_point_term_to_add_eV": {"r²SCAN+rVV10": -0.03}}, {"quantity": "saddle's energy from the gas", "definition": "The energy of the saddle less that of the reactants apart. It's negative where the saddle lies below the gas's level.", "eV": {"r²SCAN+rVV10": -0.26, "HSE06-D3(BJ)": -0.44, "rev-vdW-DF2": -0.46, "RPBE": 0.04, "r²SCAN+rVV10 on a finer k-mesh": null}, "agreement": "The slab's 3 methods with dispersion agree on the sign, and span 0.20 eV, or 77% of r²SCAN+rVV10's value. RPBE, without dispersion, has the opposite sign to r²SCAN+rVV10.", "zero_point_term_to_add_eV": {"r²SCAN+rVV10": -0.02}}, {"quantity": "reverse barrier", "definition": "The energy of the saddle less that of the path's end.", "eV": {"r²SCAN+rVV10": 2.31, "HSE06-D3(BJ)": 2.28, "rev-vdW-DF2": 2.09, "RPBE": 2.06, "r²SCAN+rVV10 on a finer k-mesh": null}, "agreement": "The slab's 3 methods with dispersion span 0.22 eV, or 10% of r²SCAN+rVV10's value.", "zero_point_term_to_add_eV": {"r²SCAN+rVV10": -0.06}}, {"quantity": "largest rise", "definition": "Each method's own largest rise from one state to a later one, between the reactants and the products, among the states that it calculated. In r²SCAN+rVV10 it's from the path's start to the saddle.", "eV": {"r²SCAN+rVV10": 0.05, "HSE06-D3(BJ)": 0.02, "rev-vdW-DF2": 0.0, "RPBE": 0.1, "r²SCAN+rVV10 on a finer k-mesh": null}, "agreement": "The slab's 3 methods with dispersion span 0.05 eV.", "zero_point_term_to_add_eV": {"r²SCAN+rVV10": -0.03}}, {"quantity": "adsorption energy", "definition": "The energy of the path's start less that of the reactants apart. It's negative where the gas binds, before it reacts. Only places near the reacting sites were searched.", "eV": {"r²SCAN+rVV10": -0.31, "HSE06-D3(BJ)": -0.46, "rev-vdW-DF2": -0.37, "RPBE": 0.1, "r²SCAN+rVV10 on a finer k-mesh": null}, "agreement": "The slab's 3 methods with dispersion agree on the sign, and span 0.15 eV, or 48% of r²SCAN+rVV10's value. RPBE, without dispersion, has the opposite sign to r²SCAN+rVV10.", "zero_point_term_to_add_eV": {"r²SCAN+rVV10": 0.01}}, {"quantity": "reaction energy", "definition": "The energy of the path's end less that of the reactants apart. It's negative where the step releases energy. The product is the minimum in which this path ends, and may not be the lowest.", "eV": {"r²SCAN+rVV10": -2.57, "HSE06-D3(BJ)": -2.72, "rev-vdW-DF2": -2.55, "RPBE": -2.03, "r²SCAN+rVV10 on a finer k-mesh": null}, "agreement": "The slab's 3 methods with dispersion agree on the sign, and span 0.17 eV, or 7% of r²SCAN+rVV10's value. RPBE, without dispersion, has the same sign as r²SCAN+rVV10.", "zero_point_term_to_add_eV": {"r²SCAN+rVV10": 0.04}}], "rate_constants": {"about": "log₁₀ of rates in s⁻¹ over one saddle at one site, by harmonic transition-state theory. Each takes its method's energies, and r²SCAN+rVV10's quantum vibrations of the atoms that the zero-point terms cover, with those under 50 cm⁻¹ raised to that. The spread is that of the methods with dispersion. It isn't the whole error, since tunnelling, other paths, anharmonic motion and the other atoms' entropy are left out. None is given where a barrier is too low for the theory, or from a molecule that the method binds by under 3kT. They haven't been checked against measurements, and aren't rates of growth or etching.", "tables": [{"of": "From the gas over the saddle. It's for a free site and an ideal gas at 1 Torr, and holds while adsorbed molecules mostly desorb again. None is given where they would mostly fill the site.", "rates": [{"celsius": 400, "log10_per_second": {"r²SCAN+rVV10": 4.1, "HSE06-D3(BJ)": null, "rev-vdW-DF2": null, "RPBE": 1.9}}, {"celsius": 600, "log10_per_second": {"r²SCAN+rVV10": 3.9, "HSE06-D3(BJ)": null, "rev-vdW-DF2": null, "RPBE": 2.2}}, {"celsius": 800, "log10_per_second": {"r²SCAN+rVV10": 3.7, "HSE06-D3(BJ)": 4.6, "rev-vdW-DF2": null, "RPBE": 2.4}}, {"celsius": 1000, "log10_per_second": {"r²SCAN+rVV10": 3.7, "HSE06-D3(BJ)": 4.4, "rev-vdW-DF2": 4.5, "RPBE": 2.5}, "spread_in_decades": 0.8}]}, {"of": "Backwards from the path's end over the saddle.", "rates": [{"celsius": 400, "log10_per_second": {"r²SCAN+rVV10": -3.6, "HSE06-D3(BJ)": -3.4, "rev-vdW-DF2": -1.9, "RPBE": -1.7}, "spread_in_decades": 1.7}, {"celsius": 600, "log10_per_second": {"r²SCAN+rVV10": 0.4, "HSE06-D3(BJ)": 0.5, "rev-vdW-DF2": 1.6, "RPBE": 1.8}, "spread_in_decades": 1.2}, {"celsius": 800, "log10_per_second": {"r²SCAN+rVV10": 2.8, "HSE06-D3(BJ)": 3.0, "rev-vdW-DF2": 3.9, "RPBE": 4.0}, "spread_in_decades": 1.1}, {"celsius": 1000, "log10_per_second": {"r²SCAN+rVV10": 4.5, "HSE06-D3(BJ)": 4.6, "rev-vdW-DF2": 5.4, "RPBE": 5.5}, "spread_in_decades": 0.9}]}]}, "notes": ["In the potential, 2 of the 10 paths that were found reached the product with no saddle.", "r²SCAN+rVV10 on a finer k-mesh gave no energy for the surface before the step, the path's start, the saddle and the path's end. Its calculation crashed, or ran out of time or memory."], "states": {"about": "All of these are r²SCAN+rVV10's, unless a key names another method. An atom's number is its place in the cell, and a bonded neighbour is any atom within about 1.3 times the sum of the covalent radii, which at a saddle can be a mere contact. Energies count from the surface before the step, with any arriving gas far away. An imaginary wavenumber is from DFT's curvature along a direction that the optimiser's model gave, so its size is a lower limit. Stiff vibrations are the harmonic ones above 1300 cm⁻¹, of the atoms around the reacting bonds alone. Bader's charges are left out where their basins were doubtful, and on a slab with covalent bonds between like atoms, where their signs can mislead. Löwdin's are on another scale, and are too positive by the electrons that their orbitals miss, as their mean shows. Atoms' moments are Hirshfeld's. A slab's gap and edges are those of the whole thin slab at its k-points, surface states and underside included, so they aren't the material's own. Those points omit Γ, so they can overstate even the slab's gap, and serve only to compare states. Where a molecule has no bound empty level, its LUMO is a state of its box. The dipole is the whole cell's, and is positive where its positive end is on top.", "in_order": [{"state": "the surface before the step", "is": "a minimum", "bonded_neighbours_Å": {"Si23": "Si55 2.37, Si54 2.38, Si27 2.50", "Si24": "Si55 2.37, Si56 2.38, Si28 2.50"}, "loewdin_charges_e": {"Si23": 0.04, "Si24": 0.04, "mean of all atoms": 0.04}, "moments_muB": {"cell": 0.0, "Si24": -0.59, "Si23": 0.59}, "gap_eV": {"r²SCAN+rVV10": 1.2, "HSE06-D3(BJ)": 1.56}, "band_edges_from_the_vacuum_eV": {"r²SCAN+rVV10": {"highest_filled": -5.09, "lowest_empty": -3.89}, "HSE06-D3(BJ)": {"highest_filled": -5.27, "lowest_empty": -3.71}}, "dipole_e_Å": 0.45}, {"state": "the arriving gas", "is": "a molecule of SiH₃Cl", "lengths_Å": {"Si295–H297": 1.48}, "stiff_vibrations_per_cm": [2246, 2255, 2256], "bonded_neighbours_Å": {"Si295": "H298 1.48, H297 1.48, H299 1.48, Cl296 2.05", "H297": "Si295 1.48"}, "loewdin_charges_e": {"Si295": 0.8, "H297": -0.08, "mean of all atoms": 0.06}, "homo_lumo_gap_eV": {"r²SCAN+rVV10": 7.31, "HSE06-D3(BJ)": 7.88}}, {"state": "the path's start", "is": "a minimum", "energy_eV": -0.31, "lengths_Å": {"Si295–Si23": 3.56, "H297–Si24": 3.04, "Si295–H297": 1.48}, "stiff_vibrations_per_cm": [2211, 2220, 2242], "bonded_neighbours_Å": {"Si23": "Si55 2.37, Si54 2.38, Si27 2.51", "Si24": "Si55 2.37, Si56 2.38, Si28 2.51", "Si295": "H299 1.48, H298 1.48, H297 1.48, Cl296 2.06", "H297": "Si295 1.48"}, "loewdin_charges_e": {"Si23": 0.02, "Si24": 0.03, "Si295": 0.75, "H297": -0.09, "mean of all atoms": 0.04}, "moments_muB": {"cell": 0.0, "Si24": -0.53, "Si23": 0.51}, "gap_eV": {"r²SCAN+rVV10": 1.18, "HSE06-D3(BJ)": 1.49}, "dipole_e_Å": 0.32}, {"state": "the saddle", "is": "a saddle", "energy_eV": -0.26, "lengths_Å": {"Si295–Si23": 3.01, "H297–Si24": 2.32, "Si295–H297": 1.51}, "angles_deg": {"H297–Si295–Si23": 62, "Si295–H297–Si24": 132}, "imaginary_wavenumber_per_cm": 196, "stiff_vibrations_per_cm": [1954, 2209, 2241], "bonded_neighbours_Å": {"Si23": "Si55 2.37, Si54 2.41, Si27 2.52", "Si24": "Si55 2.36, Si56 2.39, Si28 2.51", "Si295": "H299 1.48, H298 1.48, H297 1.51, Cl296 2.08", "H297": "Si295 1.51"}, "loewdin_charges_e": {"Si23": 0.0, "Si24": 0.09, "Si295": 0.71, "H297": -0.09, "mean of all atoms": 0.04}, "moments_muB": {"cell": 0.0, "Si24": -0.32, "Si23": 0.28}, "gap_eV": {"r²SCAN+rVV10": 0.96, "HSE06-D3(BJ)": 1.21}, "dipole_e_Å": 0.21}, {"state": "the path's end", "is": "a minimum", "energy_eV": -2.57, "lengths_Å": {"Si295–Si23": 2.33, "H297–Si24": 1.49, "Si295–H297": 3.8}, "stiff_vibrations_per_cm": [2169, 2204, 2216], "bonded_neighbours_Å": {"Si23": "Si295 2.33, Si55 2.39, Si54 2.40, Si27 2.50", "Si24": "H297 1.49, Si55 2.39, Si56 2.39, Si28 2.50", "Si295": "H298 1.48, H299 1.48, Cl296 2.08, Si23 2.33", "H297": "Si24 1.49"}, "loewdin_charges_e": {"Si23": 0.01, "Si24": 0.17, "Si295": 0.63, "H297": -0.04, "mean of all atoms": 0.04}, "gap_eV": {"r²SCAN+rVV10": 1.43, "HSE06-D3(BJ)": 1.86}, "dipole_e_Å": 0.37}]}, "structures": {"about": "Positions in Å of the reacting groups and the atoms that hold them, with the vacuum along +z. The slab is periodic in its plane, so two bonded atoms may be printed a cell apart. The minima and saddles are r²SCAN+rVV10's.", "the path's start": "Si23 7.71 10.64 13.68; Si24 11.51 10.64 13.68; Si27 7.75 13.15 13.56; Si28 11.47 13.15 13.56; Si54 5.76 9.87 12.55; Si55 9.61 9.83 12.52; Si56 13.46 9.87 12.55; Si295 9.36 8.69 16.15; Cl296 10.87 7.92 17.34; H297 9.60 10.14 15.99; H298 9.43 7.99 14.85; H299 8.07 8.43 16.82", "the saddle": "Si23 7.75 10.63 13.74; Si24 11.46 10.66 13.61; Si27 7.75 13.14 13.56; Si28 11.46 13.17 13.55; Si54 5.78 9.87 12.58; Si55 9.58 9.83 12.47; Si56 13.46 9.86 12.57; Si295 9.26 9.41 16.05; Cl296 10.77 8.89 17.39; H297 9.90 10.58 15.33; H298 9.11 8.25 15.15; H299 8.08 9.68 16.90", "the path's end": "Si23 7.71 10.66 13.72; Si24 11.52 10.63 13.74; Si27 7.75 13.15 13.54; Si28 11.47 13.13 13.58; Si54 5.76 9.87 12.56; Si55 9.62 9.85 12.53; Si56 13.45 9.88 12.55; Si295 7.81 10.18 16.00; Cl296 9.16 11.54 16.82; H297 11.52 10.12 15.14; H298 8.30 8.82 16.33; H299 6.51 10.41 16.68"}, "notes_on_the_results": {"doubts": ["One of the potential's lowest adsorbed complexes reacted as DFT relaxed it, by this step or another, so there may be a way with no barrier, or a deeper well before the saddle."]}, "run_times": ["relaxations with the learned potential PET-MAD and D3(BJ) (294 atoms): 71 s on 8 vCPUs (AMD EPYC).", "r²SCAN+rVV10 relaxation in our DFT code, with the learned potential PET-MAD choosing the steps, 8 runs (294 to 299 atoms): 147 to 3,540 s each on 16 vCPUs (AMD EPYC, Intel Xeon).", "a run of our DFT code that needed more memory, 14 runs (294 to 299 atoms): 165 to 494 s each on 16 vCPUs (AMD EPYC, Intel Xeon).", "r²SCAN+rVV10 single point in our DFT code, with a search for lower electronic states, 11 runs (294 to 299 atoms): 301 to 1,131 s each on 32 vCPUs (AMD EPYC, Intel Xeon).", "search for the step's paths with the learned potential PET-MAD and D3(BJ) (299 atoms): 3,113 s on 16 vCPUs (Intel Xeon).", "r²SCAN+rVV10 relaxation of a molecule in our DFT code, with the learned potential PET-MAD choosing the steps (5 atoms): 15 s on 8 vCPUs (AMD EPYC).", "r²SCAN+rVV10 single point of a molecule in our DFT code, with a search for lower electronic states, 2 runs (5 atoms): 17 to 23 s each on 8 vCPUs (AMD EPYC).", "r²SCAN+rVV10 search for saddles and their ends in our DFT code, with the learned potential PET-MAD choosing the steps (299 atoms): 10,154 s on 32 vCPUs (AMD EPYC).", "rev-vdW-DF2 single point of a molecule in our DFT code, with a search for lower electronic states (5 atoms): 19 s on 8 vCPUs (AMD EPYC).", "RPBE single point of a molecule in our DFT code, with a search for lower electronic states (5 atoms): 10 s on 8 vCPUs (AMD EPYC).", "HSE06-D3(BJ) single point of a molecule in our DFT code, with a search for lower electronic states (5 atoms): 18 s on 8 vCPUs (AMD EPYC).", "rev-vdW-DF2 single point in our DFT code, with a search for lower electronic states (294 atoms): 193 s on 32 vCPUs (AMD EPYC).", "RPBE single point in our DFT code, with a search for lower electronic states (294 atoms): 296 s on 16 vCPUs (AMD EPYC).", "HSE06-D3(BJ) single point in our DFT code, with a search for lower electronic states (294 atoms): 47 s on one H200.", "a run of our DFT code that needed more memory, 2 runs (294 to 299 atoms): 377 to 992 s each on 60 vCPUs (Intel Xeon).", "a run of our DFT code that needed more memory, 2 runs (294 to 299 atoms): 1,695 to 5,938 s each on 32 vCPUs (AMD EPYC, Intel Xeon).", "rev-vdW-DF2 single points on 3 structures in our DFT code, with a search for lower electronic states (299 atoms): 1,103 s on 32 vCPUs (Intel Xeon).", "RPBE single points on 3 structures in our DFT code, with a search for lower electronic states (299 atoms): 1,350 s on 16 vCPUs (AMD EPYC).", "HSE06-D3(BJ) single points on 3 structures in our DFT code, with a search for lower electronic states (299 atoms): 163 s on one H200.", "r²SCAN+rVV10 force constants by finite differences in our DFT code, 4 runs (294 to 299 atoms): 2,433 to 13,552 s each on 16 vCPUs (AMD EPYC).", "r²SCAN+rVV10 force constants by finite differences in our DFT code (5 atoms): 81 s on 8 vCPUs (AMD EPYC)."]}